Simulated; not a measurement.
{"series": "Al0.67Sc0.33N with 9 X on cation sites and 3 cation vacancies, in a cell of 48 formula units, stress-free", "what_changes": "the element X", "about": "These values are gathered from the members' own records, and the series may have further members that aren't given here. A pair of members is compared in the methods that have both. The methods disagree on it if two put it in opposite orders, each by more than any stated margin, and it's otherwise too close to tell if one is within that margin. Signs are counted likewise. A percentage is null where the mean size is within the margin. Agreement between methods doesn't show that they're right.", "quantities": [{"quantity": "the rock salt phase's energy over the wurtzite phase's, in meV per formula unit", "methods_and_checks": ["DFT, from structures that the learned potential PET-MAD proposed. Each semilocal functional has its own relaxations, and any other method is a single point on those of r²SCAN+rVV10. Rock salt's cations are always quasi-random. The nearest checks against measurements follow, for r²SCAN+rVV10. The dopant's share past which rock salt is lower than wurtzite, against where it first appears in films: 33% off on 4 values (mark 25%). This missed our marks. It's 49% against 35 to 40% in AlScN, 37% against 58% in ZnMgO, and 19% against 30% in AlCrN."], "members": [{"member": "Hf", "note": "The wurtzite phase isn't kept in PBEsol and LDA.", "r²SCAN+rVV10": -61.4, "r²SCAN": -20.4, "HSE06": -36.7}, {"member": "Ti", "note": "The wurtzite phase isn't kept in PBEsol and LDA.", "r²SCAN+rVV10": -52.0, "r²SCAN": -13.2, "HSE06": -25.7}, {"member": "Si", "note": "The wurtzite phase isn't kept in PBEsol and LDA.", "r²SCAN+rVV10": 163.4, "r²SCAN": 203.2, "HSE06": 176.9}, {"member": "Ge", "r²SCAN+rVV10": 125.7, "r²SCAN": 168.9, "PBEsol": 69.7, "LDA": 48.9, "HSE06": 152.8}], "agreement": {"margin": 2.0, "all methods": {"on_each_member's_sign": {"agree": 4, "disagree": 0}, "on_each_pair's_order": {"agree": 6, "disagree": 0}}, "r²SCAN against r²SCAN+rVV10": {"on_each_member's_sign": {"agree": 4, "disagree": 0}, "on_each_pair's_order": {"agree": 6, "disagree": 0}, "mean_difference": 40.7, "mean_absolute_difference_as_percent_of_the_mean_size": 40.4, "mean_absolute_difference_in_changes_between_members_as_percent_of_their_mean_size": 1.7}, "HSE06 against r²SCAN+rVV10": {"on_each_member's_sign": {"agree": 4, "disagree": 0}, "on_each_pair's_order": {"agree": 6, "disagree": 0}, "mean_difference": 22.9, "mean_absolute_difference_as_percent_of_the_mean_size": 22.8, "mean_absolute_difference_in_changes_between_members_as_percent_of_their_mean_size": 5.0}}}, {"quantity": "the wurtzite phase's gap, in eV", "methods_and_checks": ["DFT, from structures that the learned potential PET-MAD proposed. Each semilocal functional has its own relaxations, and any other method is a single point on those of r²SCAN+rVV10. The gap counts a defect's level. The nearest checks against measurements follow. The HSE06 gap, against AlScN, AlBN, AlYN and ZnMgO films: 12% off on 13 values (mark 10%); the changes are 39% off; 7 of 8 go the right way. This missed our marks."], "members": [{"member": "Hf", "note": "The wurtzite phase isn't kept in PBEsol and LDA.", "r²SCAN+rVV10": 2.05, "r²SCAN": 2.16, "HSE06": 2.8}, {"member": "Ti", "note": "The wurtzite phase isn't kept in PBEsol and LDA.", "r²SCAN+rVV10": 1.48, "r²SCAN": 1.59, "HSE06": 2.27}, {"member": "Si", "note": "The wurtzite phase isn't kept in PBEsol and LDA.", "r²SCAN+rVV10": 2.4, "r²SCAN": 2.45, "HSE06": 3.22}, {"member": "Ge", "r²SCAN+rVV10": 2.58, "r²SCAN": 2.59, "PBEsol": 2.14, "LDA": 2.27, "HSE06": 3.33}], "agreement": {"margin": 0.03, "all methods": {"on_each_member's_sign": {"agree": 4, "disagree": 0}, "on_each_pair's_order": {"agree": 6, "disagree": 0}}, "r²SCAN against r²SCAN+rVV10": {"on_each_member's_sign": {"agree": 4, "disagree": 0}, "on_each_pair's_order": {"agree": 6, "disagree": 0}, "mean_difference": 0.07, "mean_absolute_difference_as_percent_of_the_mean_size": 3.3, "mean_absolute_difference_in_changes_between_members_as_percent_of_their_mean_size": 9.9}, "HSE06 against r²SCAN+rVV10": {"on_each_member's_sign": {"agree": 4, "disagree": 0}, "on_each_pair's_order": {"agree": 6, "disagree": 0}, "mean_difference": 0.778, "mean_absolute_difference_as_percent_of_the_mean_size": 36.5, "mean_absolute_difference_in_changes_between_members_as_percent_of_their_mean_size": 6.8}}}]}